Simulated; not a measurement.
{"formula": "SrCa12Ag6", "space_group": "Im-3", "property": "plasma frequency and Fermi velocity", "method": {"name": "r²SCAN", "program": "The DFT code and BoltzTraP2 26.3.1", "known_error": "In our tests on 28 metals, its plasma frequencies missed the measured ones by 13% in the median and were mostly too high, most of all in the magnets Fe and FeSn, at 1.7 and 2.6 times the measured."}, "notes": ["BoltzTraP2 interpolated the bands from 347 irreducible k-points. The sums over the Fermi surface are at 300 K, without spin–orbit coupling. The plasma frequency is Drude's, unscreened. All electrons are taken to have one mean free path λ, which isn't calculated. Correlations that make electrons heavier are left out."], "structure": {"cell": {"a": 10.898}, "sites": [["Sr", "2a", 0, 0, 0], ["Ca", "24g", 0, 0.1842, 0.3073], ["Ag", "12e", 0.1249, 0, 0.5]], "relaxed_in": "r²SCAN", "starting_structure": "a calculated one from the Alexandria database"}, "values": {"plasma_frequency_eV": 2.75, "rms_fermi_velocity_1e5_m_per_s": 3.89, "resistivity_times_mean_free_path_1e-16_ohm_m2": 27.1}, "ground_state": {"method": "r²SCAN", "program": "dft", "energy_above_hull_meV_per_atom": 67, "magnetic_order": "none"}, "notes_on_the_results": {"notes": ["On their own k-mesh, these sums have 0.65 states per eV and atom at the Fermi level."]}, "run_times": {"this_property": ["r²SCAN single point with band energies, 9 runs (19 atoms, 5×5×5 k-mesh): from 19 s (bands at 11 k-points) to 1.8 min (bands at 320 k-points) on 16 vCPUs, summing to 8.4 min.", "BoltzTraP2, band interpolation and Boltzmann transport, 5 runs (19 atoms): from 3 s (10 bands, 11 irreducible k-points) to 6 s (11 bands, 347 irreducible k-points) on 4 vCPUs (AMD EPYC), summing to 20 s.", "Together these used 2.3 vCPU-hours."]}}